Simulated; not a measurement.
{"material": "amorphous Si₆₂Al₃₈ oxide", "family": "silicate glasses and oxynitrides", "design": {"base": "Si", "second": "Al", "second_percent": 38, "third": null, "third_percent": 0, "fourth": null, "fourth_percent": 0, "nitrogen": 0}, "nominal_atomic_percent": {"Al": 13.52, "O": 64.41, "Si": 22.06}, "method": "The learned potential PET-MAD-S 1.6 cooled 6 melts of about 103 atoms (starting temperature 3800 to 4400 K) at 83 to 96 K/ps, with its pressure corrected to DFT's, to 45% of their starting temperature, and then to 300 K in a few ps. r²SCAN+rVV10 then relaxed each glass's atoms and volume at 0 K. Springs kept the hot anions from pairing. So fast a quench leaves more disorder than a real glass has, and the composition may really crystallise or unmix. VASP then calculated the cells in r²SCAN+rVV10 at one k-point, without spin. A cell counts as relaxed if no force is over 0.15 eV/Å. A learned potential proposes how the ions follow a strain or a field, and directions in which it slides are pinned. That can leave one cell's modulus a fifth too high. The moduli are Voigt's averages, an upper bound. Neighbours are counted within 1.32 times the cation's usual distance to its three nearest anions, and their means are over the cations. The mean bond length averages each kind of bond's median. The formation energy is from the elements' crystals and molecules, whose runs had their own cutoff and k-meshes, with no correction. The electrons' responses are plain r²SCAN's. The spectrum is of independent electrons on a finer mesh, with the empty bands raised by HSE06's shift. Tauc's line is fitted where α is 30,000 to 200,000 per cm, and no gap is given where it ends well below the cells' lowest transitions. The index is at 633 nm, from ε∞ in a finite field, with that spectrum's dispersion.", "check_against_measurements": {"summary": "Against measurements on dense films and bulk glasses of oxides and oxynitrides, this method's mean error, and its root-mean-square error in a change, were: density 1% low and 5% (45 cases); Young's modulus 18% low and 21% (29 cases); index 1% high and 3% (34 cases); dielectric constant κ 3% low and 37% (76 cases); Tauc gap 13% low and 23% (31 cases, and 1 with no value). Over amorphous materials of all sorts, they were 1% high and 2% for 50 bond lengths, and 1% high and 13% for 53 coordination numbers. No formation energy or thermal conductivity was compared.", "properties": {"density": {"bar": "met", "least_change_taken_as_resolved": "12%"}, "Young's modulus": {"bar": "missed, with an error in a change of 21% (23% among films), against a bar of 11% and 64% for predicting no change", "least_change_taken_as_resolved": "26%"}, "refractive index": {"bar": "missed, with an error in a change of 4.1% among films, against a bar of 3.5% and 19% for predicting no change", "least_change_taken_as_resolved": "7%"}, "dielectric constant κ": {"bar": "missed, with an error in a change of 37% (45% among films), against a bar of 15% and 90% for predicting no change", "least_change_taken_as_resolved": "57%"}, "Tauc gap": {"bar": "missed, with an error in a change of 23%, against a bar of 9% and 39% for predicting no change", "least_change_taken_as_resolved": "26%"}, "mean bond length": {"bar": "missed, with an error in a change of 2.7% among films, against a bar of 2% and 22% for predicting no change", "least_change_taken_as_resolved": "4%"}, "mean coordination number": {"bar": "missed, with an error in a change of 13% (15% among films), against a bar of 10% and 69% for predicting no change", "least_change_taken_as_resolved": "17%"}}}, "density_g_per_cm3": {"mean": 2.33, "standard_error": 0.034, "cells": 6}, "youngs_modulus_gpa": {"mean": 74.213, "standard_error": 1.744, "cells": 6}, "refractive_index": {"mean": 1.504, "standard_error": 0.009, "cells": 4}, "static_dielectric_constant": {"mean": 4.983, "standard_error": 0.246, "cells": 4}, "tauc_gap_ev": {"mean": 6.589, "standard_error": 0.075, "cells": 4}, "mean_coordination": {"mean": 4.059, "standard_error": 0.019, "cells": 6}, "mean_bond_length_angstrom": {"mean": 1.673, "standard_error": 0.003, "cells": 6}, "formation_energy_ev_per_atom": {"mean": -3.01, "standard_error": 0.004, "cells": 6}, "reuss_lower_bound_on_youngs_modulus_gpa": 67.061, "neighbours": {"Al": {"O": {"number": 4.119, "median_distance_angstrom": 1.762}}, "O": {"Al": {"number": 0.869, "median_distance_angstrom": 1.762}, "Si": {"number": 1.374, "median_distance_angstrom": 1.617}}, "Si": {"O": {"number": 4.022, "median_distance_angstrom": 1.617}}}, "spectrum": {"note": "Near and below the gap it includes the defect states that so fast a quench leaves.", "photon_energy_ev": [5.6, 6.1, 6.6, 7.1, 7.6, 8.1, 8.6, 9.1, 9.6], "epsilon_2": [0.002, 0.004, 0.019, 0.063, 0.14, 0.281, 0.449, 0.626, 0.85]}, "notes_on_the_results": {"remarks": ["HSE06's highest filled and lowest empty levels at Γ, which may be a defect's, lie 5.91, 6.00, 6.12, 5.45 eV apart in the cells. It puts the six levels on each side of the gap 1.13 eV further apart, on average, than r²SCAN does.", "Tauc's line is fitted to the cells' mean r²SCAN spectrum of independent electrons, raised by that much, where α is 30,000 to 200,000 cm⁻¹. α first reaches 10,000 cm⁻¹ at 7.00 eV and 100,000 cm⁻¹ at 8.55 eV.", "The cells' own indices are 1.528, 1.487, 1.506, 1.497, and those cells' mean density is 2.368 g/cm³."]}, "run_times": ["melt and quench on the learned potential PET-MAD-S 1.6, 2 runs (101 atoms): 3,307 to 3,477 s each on 4 vCPUs (Intel Xeon).", "r²SCAN+rVV10 relaxation in VASP, 6 runs (101 to 104 atoms): 193 to 705 s each on 16 vCPUs (AMD EPYC).", "r²SCAN response to a field in VASP, 4 runs (101 to 104 atoms): 672 to 1,822 s each on 16 vCPUs (AMD EPYC, Intel Xeon).", "r²SCAN response to a field in VASP (again, by damped steps, as the Born charges had missed their sum rule), 3 runs (101 to 104 atoms): 1,246 to 2,626 s each on 16 vCPUs (AMD EPYC, Intel Xeon).", "r²SCAN+rVV10 force constants in VASP, 4 runs (101 to 104 atoms): 459 to 952 s each on 16 vCPUs (AMD EPYC).", "r²SCAN+rVV10 elastic constants in VASP, 6 runs (101 to 104 atoms): 688 to 1,533 s each on 16 vCPUs (AMD EPYC).", "HSE06 levels in VASP, 4 runs (101 to 104 atoms): 104 to 144 s each on 16 vCPUs (AMD EPYC, Intel Xeon).", "r²SCAN optical spectrum in VASP, 4 runs (101 to 104 atoms): 333 to 836 s each on 16 vCPUs (AMD EPYC, Intel Xeon).", "melt and quench on the learned potential PET-MAD-S 1.6 (with VASP's single points, to correct its pressure), 4 runs (104 atoms): 5,694 to 7,646 s each on 4 vCPUs (AMD EPYC)."]}